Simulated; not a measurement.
{"formula": "SrNiPdGa", "space_group": "R3m", "property": "optical response and colour of a metal", "method": {"name": "r²SCAN", "program": "dft", "known_error": "In our tests on 21 metals, its reflectance near 633 nm missed the measured one by 4 percentage points in the median, but by 19 to 28 in copper, TiN and AuAl₂, and in an earlier test by 38 in VN."}, "notes": ["The spectrum is that of independent particles, without local fields or spin–orbit coupling. The free electrons' damping isn't calculated, but taken as 0.1 eV. The transitions between bands are smeared by 0.1 eV, and their lifetimes, which would smooth peaks and dips, are left out.", "A reflectance is a flat surface's at normal incidence, and the colour is that of its mirror reflection in daylight. They and ε are means over polarisations. The film is free-standing and has that mean ε, and the sunlight is AM1.5G. The sphere is far smaller than the wavelength, and a value for a range is a mean over photon energy.", "The lowest plasmon is taken as the first energy at which ε₁ rises through zero with an ε₂ under 2, or under 5 if that zero is sharp. The strongest peak of energy loss can lie far higher. Over 8 eV ε₁ often grazes zero, so the plasmon can be many eV wide, and another zero could have counted. Its energy hasn't been tested against measurement."], "structure": {"cell": {"a": 4.264, "c": 15.875}, "sites": [["Sr", "3a", 0, 0, 0], ["Ni", "3a", 0, 0, 0.1895], ["Pd", "3a", 0, 0, 0.806], ["Ga", "3a", 0, 0, 0.5063]], "relaxed_in": "r²SCAN", "starting_structure": "a calculated one from the Alexandria database"}, "values": {"unscreened_plasma_energy_of_free_electrons_eV": 5.32, "least_unscreened_plasma_energy_over_polarisations_eV": 2.26, "polarisation_of_plasmon_and_onset": "across c", "lowest_plasmon_eV": 10.85, "interband_onset_eV": null, "reflectance_percent": {"450 nm": 51, "550 nm": 53, "633 nm": 56, "650 nm": 56}, "permittivity_at_633_nm": {"ε1": -5.3, "ε2": 11}, "interband_ε2": {"0.5 eV": 23, "0.75 eV": 8.9, "1 eV": 7.5, "1.25 eV": 19, "1.5 eV": 12, "2 eV": 10, "3 eV": 6.5, "5 eV": 3.6}, "plasmonic_quality_−ε1/ε2_at_633_nm": 0.49, "colour_CIELAB": {"L*": 79, "a*": 1, "b*": 3, "C*": 3}, "sunlight_absorbed_by_an_opaque_piece_percent": 38, "daylight_through_a_10_nm_film_percent": 39, "width_of_hyperbolic_range_eV": 0.34, "absorption_of_a_small_sphere_in_water_um2_per_um3": {"400 to 700 nm": 25, "700 to 1350 nm": 6.1}, "mean_interband_ε2_from_800_to_2500_nm": 13}, "ground_state": {"method": "r²SCAN", "program": "dft", "energy_above_hull_meV_per_atom": 55, "magnetic_order": "none"}, "notes_on_the_results": {"notes": ["The free electrons' plasma energy is 5.32 eV (6.3 across c and 2.3 along c). The plasmon is given for light polarised across c, where the crystal conducts best. That polarisation's ε₁ first rises through zero at 5.94 eV, but with an ε₂ of 2.7 that is too damped to count as a plasmon. With such a loss a zero counts only if its width is under a fifth of its energy, and this one's width is 2.75 eV. The lowest zero that is sharp, or has little loss, is the plasmon at 10.85 eV.", "Up to 8 eV, the mean ε₂ of the transitions between bands has a local peak of 19 at 1.2 eV. For light polarised across c, the ε₂ of the transitions between bands is already over 1 at 0.3 eV, the lowest energy that is looked at, so no onset is given. A clear window, in which it stays under 1 just above the plasmon, is looked for only where the plasmon lies under 5 eV.", "At 633 nm, by axis, ε is −9.9 + 12i across c and 3.8 + 9.6i along c. Depending on the polarisation, it reflects 66% across c and 36% along c, a contrast of 30 points.", "Between 0.5 and 5 eV, a small sphere of it in water absorbs with its most prominent peak at 4.40 eV, where its cross-section for each volume is 102 μm² per μm³ and ε is −2.0 + 2.9i for the polarisation that absorbs most. The sphere's plasmon needs ε₁ near −3.5 and a small ε₂.", "From 0.76 eV to 1.10 eV the crystal is hyperbolic: ε₁ is negative for one polarisation and positive for another, and in both larger in size than ε₂. The loss matters least at 0.96 eV, where ε is −43 + 12i across c and 18 + 5.4i along c. Its lower end is set by the positive ε₁, and just beyond it ε is 5.6 + 6.0i along c. Its upper end is set by the positive ε₁, and just beyond it ε is 26 + 27i along c."]}, "run_times": {"this_property": ["r²SCAN single point with independent-particle optics (4 atoms, 700 k-points, 175-point k-mesh for the optics, 70 bands, k·p interpolation between the k-points): 46 s on 4 vCPUs (AMD EPYC)."]}}